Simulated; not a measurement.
{"formula": "SmVO4", "space_group": "I4_1/a", "property": "refractive index and optical absorption", "method": {"name": "r²SCAN by independent particles, moved to HSE06's gap, without excitons, local fields, phonons or spin–orbit coupling", "program": "our DFT code"}, "notes": ["The 4f electrons of Sm are held in the core, so every transition from or to them is missing, and the real crystal can absorb light below these onsets.", "The onsets share the error of HSE06's gap. In our tests on 35 oxides of early transition metals to which it gave over 4 eV, HSE06's gap was always wider than the measured one, mostly an edge of absorption, by 1.0 eV on average.", "The remaining notes are on the crystal's structure and ground state.", "A real form can lie above another if it is made at high pressure or temperature. DFT can also misrank two forms, as r²SCAN puts rutile above anatase, and hcp Co above bcc.", "Sm is calculated as trivalent, with its 4f electrons held in the core, so their moment and levels are left out. Its PAW file is pslibrary's, regenerated with an added f projector that was set by agreement with VASP.", "Sm's empty 4f level may really lie below the conduction band, and narrow the gap.", "The gap in r²SCAN is usually too narrow, unless a real 4f level lies inside it."], "values": {"refractive_index_at_long_wavelengths": 2.14, "electronic_permittivity": 4.59, "refractive_index_at_589_nm": 2.21, "refractive_index_at_589_nm_by_polarisation": {"across c": 2.24, "along c": 2.13}, "birefringence_at_long_wavelengths": 0.095, "birefringence_at_589_nm": 0.106, "abbe_number": 26, "onset_of_direct_absorption_at_1_per_μm_eV": 4.64, "onset_above_band_gap_eV": 0.14, "onset_of_direct_absorption_at_10_per_μm_eV": 4.86, "direct_absorption_at_589_nm_per_μm": 0, "efficiency_of_an_ideal_solar_cell_0.5_μm_thick_by_direct_absorption_percent": 0.0}, "structure": {"origin_choice": 2, "cell": {"a": 5.095, "c": 11.484}, "sites": [["Sm", "4a", 0, 0.25, 0.125], ["V", "4b", 0, 0.25, 0.625], ["O", "16f", 0.138, 0.0009, 0.2957]], "relaxed_in": "r²SCAN", "starting_structure": "a calculated one from the Materials Project"}, "ground_state": {"method": "r²SCAN", "program": "our DFT code", "energy_above_hull_meV_per_atom": 21, "magnetic_order_without_4f_moments": "none"}, "notes_on_the_results": {"notes": ["Every transition is moved up by 1.22 eV, which makes the least direct gap 4.55 eV, as in HSE06. The band gap in HSE06 is 4.50 eV, and without phonons nothing is absorbed between the two.", "The transition across r²SCAN's least direct gap, at Γ, is forbidden or nearly so: its Kane energy 2|p|²/m is under 0.01 eV. The first transition at that point whose mean Kane energy is 1 eV or more lies 0.50 eV higher.", "Some polarisation reaches 1 per μm at 4.62 eV, and at 4.72 eV all of them do, a spread of 0.10 eV. By axis, it is first reached at 4.62 eV across c and 4.72 eV along c.", "Up to 12 eV, the mean ε₂, smoothed by 0.1 eV, has peaks of 6.0 at 5.5 eV, 4.6 at 6.6 eV and 7.5 at 8.5 eV.", "The remaining notes are on the crystal's structure and ground state.", "The crystal lies 21 meV per atom above another structure of this formula, a measured one (COD 1527826) in space group I4_1/amd."], "on_the_method": {"known_error": "We have no test with 4f electrons held in the core, and in our tests on 54 other crystals with direct gaps over 1.2 eV, it missed the refractive index measured below the gap by 3% on average."}}, "run_times": {"this_property": ["Our DFT code, HSE06 single point with band energies (12 atoms, 32 k-points, bands at 4 k-points): 38 s on 16 vCPUs (AMD EPYC).", "Our DFT code, r²SCAN single point with independent-particle optics, 2 runs (12 atoms, 128 k-points): 11 s (1 k-point for the optics, 39 empty bands) and 1.9 min (54 empty bands, k·p interpolation between the k-points) on 4 vCPUs (AMD EPYC).", "Together these used 18 vCPU-minutes."]}}